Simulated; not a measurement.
{"formula": "Sr3Zn2In2Ge4", "space_group": "P-3m1", "property": "orbital make-up of the electronic states", "method": {"name": "r²SCAN, with Löwdin's projections of the states", "program": "our DFT code", "known_error": "In our tests on 61 crystals, our DFT code and VASP agreed within 0.05 eV on a centre and 1 point on a share nine times in ten, but another choice of orbitals often changes a share by 10 to 60% of itself, and typically moves a centre by 0.1 eV, or by 0.3 for an early metal's d and 0.7 for a metal's p."}, "notes": ["Our DFT code projects the states on free atoms' orbitals, made orthogonal by Löwdin's method, and our own script averages over energy, so counts and shares are approximate.", "A shell's centre is the mean energy of the middle 80% of its filled states, over all its element's atoms, and its marks are the means around their 10% and 90% points. Its count includes its share of the bonds, so a formally empty shell has one too.", "In our tests against measurement (in arXiv:1505.05245 and arXiv:2007.11150), r²SCAN put the d states of Zn and Cd 1.6 to 3.2 eV too high.", "Energies are from the Fermi level, and states are counted down to −17 eV. A shell may have gaps between its marks, so its centre is a mean and needn't be a level. Weight in a distant band can pull a mark far out, and the centre too.", "Densities of states are of both spins, and are converged to about 5%, except beside narrow peaks and in dips. Those at the Fermi level are averaged over about 0.1 eV, so beside a steep edge they take in its tail.", "The rest of the states lies in shells that aren't named, such as most elements' outer s, or in no orbital, as between the atoms. Most metals' empty p shells aren't projected on, so their neighbours' counts and shares take in part of that weight.", "The empty d shell of Sr is projected on for the shares, and not for the counts.", "The d shell of Sr is wide enough to take in part of the neighbours' states, so its weight at the Fermi level can be too high.", "These states are calculated without spin–orbit coupling, which would split In 5p."], "values": {"filled_shells": {"Zn 3d": {"electrons_per_atom": 10.0, "centre_eV": -7.75, "lower_mark_eV": -8.0, "upper_mark_eV": -7.5}, "In 5s": {"electrons_per_atom": 1.0, "centre_eV": -6.52, "lower_mark_eV": -10.5, "upper_mark_eV": -3.6}, "In 5p": {"electrons_per_atom": 1.8, "centre_eV": -4.46, "lower_mark_eV": -9.7, "upper_mark_eV": -1.5}, "Ge 4s": {"electrons_per_atom": 1.6, "centre_eV": -8.56, "lower_mark_eV": -10.0, "upper_mark_eV": -4.3}, "Ge 4p": {"electrons_per_atom": 3.8, "centre_eV": -2.44, "lower_mark_eV": -5.5, "upper_mark_eV": -1.0}}, "states_at_the_fermi_level_per_eV_per_atom": 0.052, "mean_states_per_eV_per_atom_in_ranges_from_the_fermi_level": {"−1.5 to 0 eV": 0.35, "−0.3 to 0 eV": 0.03, "0 to 0.3 eV": 0.17, "0 to 1.5 eV": 0.39}, "shares_at_the_fermi_level_percent": {"Sr 4d": 43, "Ge 4p": 25, "In 5s": 7, "In 5p": 4, "Ge 4s": 3, "the rest": 18}, "states_at_the_fermi_level_per_eV_per_atom_of_its_element": {"Sr 4d": 0.082, "Zn 3d": 0.001, "In 5s": 0.02, "In 5p": 0.012, "Ge 4s": 0.004, "Ge 4p": 0.037}}, "structure": {"cell": {"a": 4.413, "c": 16.585}, "sites": [["Sr", "1a", 0, 0, 0], ["Sr", "2c", 0, 0, 0.2676], ["Zn", "2d", "1/3", "2/3", 0.1349], ["In", "2d", "1/3", "2/3", 0.5628], ["Ge", "2d", "1/3", "2/3", 0.3852], ["Ge", "2d", "1/3", "2/3", 0.8663]], "relaxed_in": "r²SCAN", "starting_structure": "a calculated one from the Alexandria database"}, "ground_state": {"method": "r²SCAN", "program": "our DFT code", "energy_above_hull_meV_per_atom": 3, "magnetic_order": "none"}, "notes_on_the_results": {"notes": ["Within 1.5 eV of the Fermi level the density of states, per eV and atom and averaged over about 0.1 eV, is highest (0.85) at −1.15 eV. It stays above half of that from −2.68 to −0.98 eV, which reaches beyond those 1.5 eV. Within 1.5 eV of the Fermi level it is lowest (0.027) at −0.15 eV."]}, "run_times": {"this_property": ["Our DFT code, r²SCAN single point with density of states, 2 runs (11 atoms, 243 k-points, 1,156-point k-mesh for the density of states): 23 to 24 s each on 16 vCPUs (AMD EPYC).", "Of these, the runs added for the analysis of the shells (methods run: r²SCAN) used 6.4 vCPU-minutes.", "Of these, the runs added for the analysis of the Fermi level (methods run: r²SCAN) used 6.1 vCPU-minutes.", "A calculation may also rest on runs that weren't added for it."]}}